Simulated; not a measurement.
{"formula": "Cs2OsBr5Cl", "space_group": "I4mm", "property": "band gap", "method": {"name": "HSE06, without phonons or spin–orbit coupling", "program": "dft", "known_error": "In our one test on a magnet of a 4d or 5d metal HSE06's gap was about 2 eV wider than the measured one, and in 44 magnetic insulators of 3d metals it missed by 0.7 eV on average."}, "notes": ["Whether the gap is direct is judged in the zone of the magnetic cell, which is twice as large as the crystal's primitive cell and folds its bands.", "HSE06 with spin–orbit coupling isn't set up here for magnets.", "Spin–orbit coupling, which is left out, may change this gap.", "The remaining notes are on the crystal's structure and ground state.", "The ground state's two gaps alone don't show whether spin–orbit coupling has inverted the bands.", "The magnetic orders were compared without spin–orbit coupling, which is strong on Os, and can change which is lowest.", "r²SCAN+rVV10 can choose the wrong magnetic order, or give one to a crystal that really has none."], "caution": "The crystal's structure or ground state is in some doubt; see the notes after the results.", "values": {"band_gap_eV": 1.44, "gap_type": "indirect", "least_direct_gap_eV": 1.48, "band_gap_with_spin_orbit_eV": null}, "structure": {"cell": {"a": 7.55, "c": 10.267}, "sites": [["Cs", "4b", 0, 0.5, 0], ["Os", "2a", 0, 0, 0.2504], ["Br", "2a", 0, 0, 0.01], ["Br", "8c", 0.2355, 0.2355, 0.2501], ["Cl", "2a", 0, 0, 0.4764]], "relaxed_in": "r²SCAN+rVV10", "starting_structure": "a calculated one from the Alexandria database"}, "ground_state": {"method": "r²SCAN+rVV10", "program": "dft", "energy_above_hull_meV_per_atom": 1, "band_gap_eV": 0.34, "band_gap_with_spin_orbit_eV": 0.17, "magnetic_order": "antiferromagnetic"}, "notes_on_the_results": {"notes": ["The remaining notes are on the crystal's structure and ground state.", "By the formula's charges, its Os has four 5d electrons, and in an octahedron spin–orbit coupling usually leaves such an ion with no moment (J = 0). So the real crystal may well have no moments on Os, and no order of them. In our tests K₂OsBr₆ and Ba₂YIrO₆ kept their moments even with the coupling, though both are really non-magnetic (Warzanowski et al., doi:10.1103/PhysRevB.108.125120, 2023; and Hammerath et al., arXiv:1707.06027, 2017)."]}, "run_times": {"this_property": ["HSE06 single point with band energies (18 atoms, 18 k-points, bands at 4 k-points, spin-polarised): 78 s on 16 vCPUs (Intel Xeon)."]}}